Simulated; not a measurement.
{"formula": "PbNiCr2O8", "space_group": "P-3m1", "property": "band gap", "method": {"name": "HSE06, without phonons or spin–orbit coupling, but for the values that name the coupling", "program": "dft", "known_error": "In our tests on 44 magnetic insulators of 3d metals, HSE06 missed the measured gap, mostly an edge of absorption, by 0.7 eV on average, and was usually too wide."}, "notes": ["The least direct gap is taken within one spin.", "Excitations within a partly filled d shell can absorb light far below this gap.", "That is with the moments along c, and is only an estimate, since a magnet's band edges may be other states in the two methods.", "The remaining notes are on the crystal's structure and ground state.", "r²SCAN+U can choose the wrong magnetic order, or give one to a crystal that really has none."], "caution": "The crystal's structure or ground state is in some doubt; see the notes after the results.", "values": {"band_gap_eV": 3.53, "gap_type": "indirect", "valence_top_at": "M", "conduction_bottom_at": "A", "least_direct_gap_eV": 3.64, "least_direct_gap_at": "Γ", "band_gap_with_spin_orbit_eV": 3.37, "sizes_of_the_largest_moments_within_atomic_spheres_μB": {"Ni": 1.71}}, "structure": {"cell": {"a": 5.431, "c": 6.723}, "sites": [["Pb", "1a", 0, 0, 0], ["Ni", "1b", 0, 0, 0.5], ["Cr", "2d", "1/3", "2/3", 0.2358], ["O", "2d", "1/3", "2/3", 0.9955], ["O", "6i", 0.1664, 0.8336, 0.311]], "relaxed_in": "r²SCAN+U (U = 2.4 eV on Ni and 1 eV on Cr)", "starting_structure": "a calculated one from the Alexandria database"}, "ground_state": {"method": "r²SCAN+U", "program": "dft", "energy_above_hull_meV_per_atom": 35, "band_gap_eV": 2.62, "band_gap_with_spin_orbit_eV": 2.46, "magnetic_order": "ferromagnetic", "kind_of_order_is_decided_in_this_method": false}, "notes_on_the_results": {"notes": ["Both edges belong to the minority spin.", "The gap with spin–orbit coupling is HSE06's, less the 0.16 eV that the coupling takes from the gap in r²SCAN+U on this structure.", "The remaining notes are on the crystal's structure and ground state.", "The magnetic order is undecided, since the lowest states are too close to rank with confidence."]}, "run_times": {"this_property": ["HSE06 single point with band energies (12 atoms, 48 k-points, bands at 4 k-points, spin-polarised): 44 s on 16 vCPUs (Intel Xeon)."]}}